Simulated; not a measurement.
{"formula": "NaCl2F8", "space_group": "C2/c", "property": "refractive index and optical absorption", "method": {"name": "r²SCAN by independent particles, moved to HSE06's gap, without excitons, local fields, phonons or spin–orbit coupling", "program": "dft", "known_error": "We have no test on magnets, and in our tests on 54 other crystals with direct gaps over 1.2 eV, it missed the refractive index measured below the gap by 3% on average."}, "notes": ["In a magnet one shift for all transitions is crude, and those within an ion's own shell, which colour many such crystals, are missing. Local fields, which are strong in a molecule or a molecular ion, would lower the index most along its bonds, and can halve the birefringence.", "The onsets share the error of HSE06's gap. We have no test on such magnets, and in our tests on 44 magnetic insulators of 3d metals HSE06 missed the measured gap by 0.7 eV on average.", "The remaining notes are on the crystal's structure and ground state.", "r²SCAN can choose the wrong magnetic order, or give one to a crystal that really has none."], "caution": "Some of these results are doubtful; see the notes after them.", "values": {"refractive_index_at_long_wavelengths": 1.98, "electronic_permittivity": 3.93, "refractive_index_at_589_nm": 1.55, "refractive_index_at_589_nm_by_polarisation": {"at 26° from a": 0.01, "along b": 1.97, "at 35° from c": 1.99}, "birefringence_at_long_wavelengths": 0.266, "birefringence_at_589_nm": 1.981, "abbe_number": null, "onset_of_direct_absorption_at_1_per_μm_eV": 1.31, "onset_above_band_gap_eV": 0.06, "onset_of_direct_absorption_at_10_per_μm_eV": 1.35, "direct_absorption_at_589_nm_per_μm": 0.42, "efficiency_of_an_ideal_solar_cell_0.5_μm_thick_by_direct_absorption_percent": 19.2}, "structure": {"cell": {"a": 6.578, "b": 10.491, "c": 9.919, "beta": 98.52}, "sites": [["Na", "4e", 0, 0.0353, 0.25], ["Cl", "8f", 0.0565, 0.2593, 0.5616], ["F", "8f", 0.0331, 0.3707, 0.0563], ["F", "8f", 0.0569, 0.1374, 0.0498], ["F", "8f", 0.1711, 0.1382, 0.6792], ["F", "8f", 0.1818, 0.3787, 0.6688]], "relaxed_in": "r²SCAN", "starting_structure": "a calculated one from the Alexandria database"}, "ground_state": {"method": "r²SCAN", "program": "dft", "energy_above_hull_meV_per_atom": 71, "magnetic_order": "ferromagnetic", "kind_of_order_is_decided_in_this_method": false}, "notes_on_the_results": {"notes": ["Every transition is moved up by 0.48 eV, which makes the least direct gap 1.29 eV, as in HSE06. The band gap in HSE06 is 1.26 eV, and without phonons nothing is absorbed between the two.", "The transition across r²SCAN's least direct gap, at Γ, is forbidden or nearly so: its Kane energy 2|p|²/m is under 0.01 eV. No transition at that point up to 3.0 eV higher has a mean Kane energy of 1 eV. But absorption is strong just above that gap, so the transition across the least direct gap doesn't describe the edge.", "Some polarisation reaches 1 per μm at 1.31 eV, and at 1.80 eV all of them do, a spread of 0.50 eV. The first polarisation lies at 24° from a and the last along b, 90° apart.", "Up to 8 eV, the mean ε₂, smoothed by 0.1 eV, has 5 peaks, of which the lowest in energy and the most prominent are 8.2 at 1.4 eV, 2.2 at 3.3 eV, 6.9 at 6.0 eV and 8.3 at 6.6 eV.", "Light of 589 nm lies above the direct gap, so the index there is the real part of a complex one, which we haven't tested and which can change fast with the wavelength. The mean index rises by 0.4384 from 656 to 486 nm, for an Abbe number of 1.3, which doesn't count, since the crystal absorbs at or near those wavelengths.", "Sunlight (AM1.5G) offers 37.3 mA/cm² above the band gap of 1.26 eV, of which a film 500 nm thick on a mirror, with no reflection at its front, absorbs 22.1. With only the radiative loss of a perfect absorber with that gap, a film's efficiency would be 19.2%.", "The remaining notes are on the crystal's structure and ground state.", "The magnetic order is undecided, since a rougher run with opposed spins, which are slight within the atomic spheres, ended near or below parallel spins and wasn't followed up.", "Where a spin is spread over several atoms, as here, the gap in r²SCAN was typically about half of HSE06's in our tests."]}, "run_times": {"this_property": ["HSE06 single point with band energies (22 atoms, 24 k-points, bands at 3 k-points, spin-polarised): 77 s on 16 vCPUs (Intel Xeon).", "r²SCAN single point with independent-particle optics (22 atoms, 147 k-points, 151 bands, k·p interpolation between the k-points, spin-polarised): 40 s on 16 vCPUs (AMD EPYC).", "r²SCAN single point with independent-particle optics (22 atoms, 147 k-points, 1 k-point for the optics, 29 empty bands, spin-polarised): 58 s on 16 vCPUs (Intel Xeon).", "Together these used 47 vCPU-minutes."]}}